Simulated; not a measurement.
{"material": "amorphous SiO₂/largely crystalline HfO₂ with an oxide layer of Mo, at 10.9×10¹⁴ cations/cm²", "family": "thinner and thicker dipole layers between amorphous silica and largely crystalline hafnia", "design": {"dopant": "Mo", "codopant": null, "share": 50, "cations": 12}, "added_cations_1e14_per_cm2": {"Mo": 10.88}, "method": "Learned potentials made this structure. NEP89 quenched the two films, and PET-MAD relaxed them, and then, with every mass set to 25 u, melted the middle of the stack at 5000 K, held it at 3200 K for 4.5 ps, cooled it to 1400 K in 9 ps and then to 100 K, and relaxed it. r²SCAN at 500 eV (PAW, Γ point, dipole correction) then relaxed it for up to 12 steps, towards 0.12 eV/Å. Atoms tagged 0 stayed where the potentials put them, and those tagged 2 moved as one body. The undoped stacks' and crystalline oxides' values were calculated beforehand in the DFT code, with the same PAW files. A threshold shift is the vacuum step of a blank, which is the same stack with a layer of HfO₂, less this stack's. The blank's layer has as many cations as this one. What HSE06 adds to the blank is taken from a blank with eight. No cell was tested for whether bonds still join the silica to the hafnia.", "check_against_measurements": "At this dose the method failed its check. With La, Al and Y, mean shifts from the blank were 0.37 V off, where predicting no shift gives 0.29, though the three came out in the measured order. From the stack with no layer, which wasn't the check's zero, they were 0.20 V off. The measured values were interpolated or scaled from other doses, and the other elements and quantities are unchecked at this one. No measured shift was compared for Mo.", "limits": "There is no silicon channel, gate metal or fixed charge, and the layer was put at the interface by hand. The potentials have no explicit long-range electrostatics. PET-MAD's energies favour large dipoles more than r²SCAN's do, so it probably exaggerates differences between layers. The slab's free faces can set its gap. The melt's height is fixed by an assumed volume for each oxide, which the added thickness mostly repeats.", "note": "This is one small glass. Its step scatters from glass to glass by 0.6 to 1.2 V, depending on the layer, so only the mean of many is a prediction. A state's shares are as the DFT code divides it among the atoms, and another division would give other shares.", "zero_of_the_shifts": "The blank only adds HfO₂ to HfO₂, which should shift nothing, yet its vacuum step lies 0.41 ± 0.05 V from that of the stack with no layer, for an unknown cause. So the zero of these shifts is unsure by about that much, and those from the blank were mostly more negative than the measured ones.", "threshold_shift_of_all_cells_V": {"mean": -0.455, "standard_error": 0.092, "cells": 126, "mean_from_the_stack_with_no_layer": -0.041}, "r2SCAN": {"vacuum_step_hafnia_less_silica_eV": -1.019, "slab_gap_eV": 1.941, "highest_filled_state_shares": {"Si": 0.0, "O": 0.95, "Hf": 0.04, "Mo": 0.01}, "lowest_empty_state_shares": {"Si": 0.03, "O": 0.37, "Hf": 0.0, "Mo": 0.6}, "threshold_shift_V": -1.209, "largest_force_left_eV_per_angstrom": 0.115, "dopants": {"Mo": {"effective_coordination_number": 4.08, "oxygen_bond_angstrom": 1.798, "share_of_its_oxygens_on_Si": 0.12, "share_of_its_oxygens_on_Hf": 0.5}}, "Si_O_Si_bridges": 45, "oxygens_on_one_Si": 6, "O_O_bonds": 0}, "structure_from_the_learned_potentials": {"cell_angstrom": [10.5, 10.5, 33.0], "elements": "Si O O O O O O Si O Si O O Si O Si Si O O O O O O O Si O Si Si Si O Si O O Si O Si O O O Si Si O O O O O O Si Si O O O O O O Si Si O O O O O Si Si O O O O Si O Si O Si O Hf Hf O Hf Hf Hf O O Hf Hf O O Hf Hf O Hf O O O O O O O Hf O Hf Hf O O O Hf O O O O O O Hf O O Hf O O O Hf O O O Hf O O O Hf O Hf O O O O O O O Hf Hf O Hf Hf O O O O Mo O O O O O Mo O O Mo O O Mo Mo O O O Mo O O O O O O O O O O O O O Mo Mo O O O Mo Mo O O O O O O Mo Mo O O", "tags": "000101010101000101100110101010011100000101101001111000110010110010111110122221212221221211212122211112212211221111111222222112211121212112212111111111111111111111111111111111111111111111111111", "positions_angstrom": [[4.192, 7.309, 6.238], [10.113, 2.678, 6.914], [5.676, 0.878, 5.116], [8.078, 1.656, 13.379], [7.445, 2.252, 6.621], [4.123, 7.474, 12.118], [2.158, 2.069, 6.392], [4.893, 8.807, 11.592], [2.629, 6.923, 6.01], [4.226, 0.838, 12.978], [1.363, 6.406, 8.338], [2.276, 6.103, 10.761], [7.486, 5.762, 8.572], [6.693, 7.176, 8.459], [5.198, 10.013, 5.935], [8.606, 0.28, 9.756], [8.448, 8.192, 6.371], [7.851, 4.94, 9.849], [9.596, 8.404, 11.765], [10.499, 6.681, 5.971], [5.989, 3.708, 5.248], [3.94, 3.149, 10.069], [1.182, 8.392, 10.158], [3.377, 1.341, 7.188], [5.255, 6.723, 17.728], [1.363, 6.176, 6.711], [1.456, 1.201, 12.451], [5.959, 2.256, 5.998], [4.045, 10.146, 11.889], [1.162, 3.162, 7.074], [6.44, 9.789, 6.956], [8.119, 6.032, 12.102], [1.138, 6.788, 9.868], [10.13, 0.031, 10.227], [8.837, 1.728, 7.219], [5.156, 6.067, 5.878], [8.263, 9.516, 8.774], [6.666, 4.734, 7.618], [5.213, 7.354, 9.076], [4.736, 3.516, 11.459], [4.788, 8.552, 5.332], [8.907, 3.546, 11.808], [4.79, 6.084, 9.992], [4.737, 2.256, 7.098], [7.701, 0.365, 11.113], [1.644, 3.34, 8.63], [6.424, 5.077, 6.024], [9.264, 2.726, 13.161], [6.29, 3.972, 11.535], [2.743, 8.603, 14.589], [4.764, 2.192, 12.33], [8.926, 6.031, 7.889], [8.643, 1.626, 8.826], [3.774, 10.405, 6.604], [7.75, 4.588, 11.38], [9.547, 6.789, 11.849], [4.245, 7.67, 7.836], [7.83, 5.786, 5.524], [5.13, 8.671, 10.004], [1.404, 4.589, 6.388], [3.975, 4.776, 12.143], [0.274, 9.351, 11.101], [8.938, 6.659, 6.378], [8.978, 0.225, 6.606], [0.203, 2.013, 13.078], [2.813, 1.052, 8.685], [10.242, 6.237, 10.501], [2.542, 2.377, 9.641], [1.839, 1.924, 11.032], [3.776, 6.127, 11.299], [6.939, 2.674, 15.599], [8.029, 9.513, 7.164], [2.22, 9.812, 22.26], [9.486, 1.52, 27.457], [4.238, 9.353, 26.356], [0.739, 7.914, 27.881], [5.986, 1.518, 27.458], [3.718, 7.77, 18.883], [9.486, 6.769, 27.456], [4.245, 9.441, 24.074], [2.488, 8.237, 26.064], [7.735, 9.356, 26.36], [2.487, 6.766, 27.453], [4.292, 6.877, 24.137], [0.733, 5.474, 27.823], [0.737, 4.103, 26.355], [0.927, 3.174, 22.226], [7.732, 5.476, 27.83], [2.413, 0.573, 23.732], [0.703, 9.659, 24.313], [7.738, 2.668, 27.884], [9.362, 0.058, 18.965], [5.987, 2.989, 26.068], [0.778, 6.931, 24.086], [7.738, 7.918, 27.884], [4.236, 7.914, 27.882], [7.735, 4.106, 26.358], [7.627, 6.946, 23.701], [7.542, 9.423, 18.787], [6.059, 5.589, 23.787], [7.434, 1.695, 23.41], [2.487, 2.986, 26.063], [4.234, 2.665, 27.882], [5.909, 0.376, 23.704], [7.732, 0.227, 27.832], [9.475, 0.267, 25.873], [7.681, 8.004, 17.287], [2.49, 1.943, 22.151], [0.739, 2.665, 27.881], [2.482, 0.262, 25.871], [2.461, 5.746, 23.805], [4.241, 1.604, 24.09], [5.529, 8.938, 19.078], [4.178, 3.024, 22.558], [4.277, 4.354, 24.242], [2.666, 4.404, 22.347], [1.717, 7.539, 19.753], [0.737, 9.353, 26.356], [9.485, 8.241, 26.068], [5.982, 0.266, 25.872], [0.733, 0.224, 27.825], [4.236, 4.104, 26.355], [2.483, 5.512, 25.871], [7.693, 2.734, 20.587], [5.113, 1.132, 21.858], [5.987, 6.766, 27.457], [5.981, 5.515, 25.87], [8.039, 8.512, 22.351], [6.001, 9.336, 22.279], [9.505, 2.415, 22.555], [4.237, 0.223, 27.828], [0.763, 1.687, 23.923], [5.988, 8.239, 26.069], [2.618, 7.292, 22.404], [9.474, 5.516, 25.871], [9.459, 5.838, 23.722], [9.43, 0.724, 23.776], [9.486, 2.99, 26.068], [2.487, 1.517, 27.455], [0.804, 8.482, 22.702], [4.236, 5.472, 27.826], [3.832, 8.921, 17.08], [7.78, 4.435, 24.284], [0.631, 4.42, 23.99], [4.353, 8.081, 22.613], [0.334, 2.334, 20.284], [0.182, 5.921, 15.974], [0.961, 1.41, 17.728], [5.562, 0.405, 13.865], [3.09, 5.897, 15.188], [5.064, 10.444, 20.367], [0.639, 4.99, 20.977], [7.912, 8.474, 20.415], [9.62, 5.673, 14.676], [8.231, 6.653, 14.924], [7.748, 9.75, 24.182], [4.865, 4.423, 19.186], [7.844, 3.28, 22.166], [8.175, 9.621, 13.999], [4.319, 3.334, 20.434], [6.34, 8.962, 12.294], [6.593, 6.775, 16.572], [6.057, 3.997, 22.425], [5.421, 7.384, 15.199], [8.79, 4.79, 22.019], [9.288, 3.872, 14.354], [2.554, 6.931, 17.254], [5.508, 6.838, 22.068], [7.163, 5.174, 16.689], [8.901, 2.67, 17.846], [1.287, 4.858, 18.202], [10.446, 6.349, 13.173], [6.359, 5.035, 19.648], [5.839, 2.887, 18.163], [9.691, 6.493, 19.099], [2.392, 4.905, 16.593], [7.167, 2.217, 17.199], [6.662, 0.505, 19.81], [3.879, 0.65, 19.421], [1.682, 3.659, 15.706], [10.178, 1.637, 18.782], [7.208, 0.01, 12.988], [7.168, 0.452, 17.206], [3.854, 4.272, 17.392], [9.676, 7.29, 22.233], [3.978, 8.719, 20.842], [9.614, 9.867, 22.315], [2.725, 1.187, 13.484], [0.747, 6.013, 19.524], [3.593, 7.736, 15.748], [1.089, 10.132, 12.244], [3.787, 5.854, 19.58]]}, "structure_after_r2SCAN": {"cell_angstrom": [10.5, 10.5, 33.0], "elements": "Si O O O O O O Si O Si O O Si O Si Si O O O O O O O Si O Si Si Si O Si O O Si O Si O O O Si Si O O O O O O Si Si O O O O O O Si Si O O O O O Si Si O O O O Si O Si O Si O Hf Hf O Hf Hf Hf O O Hf Hf O O Hf Hf O Hf O O O O O O O Hf O Hf Hf O O O Hf O O O O O O Hf O O Hf O O O Hf O O O Hf O O O Hf O Hf O O O O O O O Hf Hf O Hf Hf O O O O Mo O O O O O Mo O O Mo O O Mo Mo O O O Mo O O O O O O O O O O O O O Mo Mo O O O Mo Mo O O O O O O Mo Mo O O", "tags": "000101010101000101100110101010011100000101101001111000110010110010111110122221212221221211212122211112212211221111111222222112211121212112212111111111111111111111111111111111111111111111111111", "positions_angstrom": [[4.192, 7.309, 6.238], [10.113, 2.678, 6.914], [5.676, 0.878, 5.116], [8.032, 1.674, 13.347], [7.445, 2.252, 6.621], [4.156, 7.432, 12.125], [2.158, 2.069, 6.392], [4.91, 8.773, 11.608], [2.629, 6.923, 6.01], [4.232, 0.823, 12.96], [1.363, 6.406, 8.338], [2.301, 6.105, 10.744], [7.486, 5.762, 8.572], [6.693, 7.176, 8.459], [5.198, 10.013, 5.935], [8.586, 0.279, 9.765], [8.448, 8.192, 6.371], [7.851, 4.987, 9.874], [9.615, 8.368, 11.822], [10.499, 6.681, 5.971], [5.989, 3.708, 5.248], [3.95, 3.149, 10.036], [1.137, 8.371, 10.139], [3.377, 1.341, 7.188], [5.352, 5.814, 18.275], [1.363, 6.176, 6.711], [1.466, 1.175, 12.425], [5.959, 2.256, 5.998], [4.042, 10.096, 11.917], [1.162, 3.162, 7.074], [6.44, 9.789, 6.956], [8.117, 6.021, 12.16], [1.125, 6.762, 9.883], [10.096, 0.014, 10.273], [8.837, 1.728, 7.219], [5.156, 6.067, 5.878], [8.263, 9.516, 8.774], [6.666, 4.734, 7.618], [5.213, 7.354, 9.076], [4.754, 3.494, 11.427], [4.788, 8.552, 5.332], [8.926, 3.558, 11.813], [4.805, 6.071, 9.979], [4.737, 2.256, 7.098], [7.653, 0.354, 11.099], [1.644, 3.34, 8.63], [6.424, 5.077, 6.024], [9.262, 2.69, 13.144], [6.302, 3.959, 11.526], [2.852, 7.628, 15.052], [4.783, 2.139, 12.251], [8.926, 6.031, 7.889], [8.643, 1.626, 8.826], [3.774, 10.405, 6.604], [7.759, 4.597, 11.399], [9.57, 6.751, 11.952], [4.245, 7.67, 7.836], [7.83, 5.786, 5.524], [5.136, 8.66, 10.017], [1.404, 4.589, 6.388], [3.978, 4.739, 12.121], [0.26, 9.32, 11.117], [8.938, 6.659, 6.378], [8.978, 0.225, 6.606], [0.183, 1.949, 13.026], [2.813, 1.052, 8.685], [10.274, 6.189, 10.6], [2.549, 2.378, 9.633], [1.852, 1.919, 11.021], [3.795, 6.1, 11.287], [7.215, 1.958, 16.091], [8.029, 9.513, 7.164], [2.031, 9.209, 22.815], [9.378, 0.888, 28.078], [4.13, 8.721, 26.977], [0.632, 7.282, 28.502], [5.879, 0.886, 28.079], [3.687, 7.02, 19.418], [9.378, 6.137, 28.077], [4.082, 8.821, 24.691], [2.38, 7.605, 26.685], [7.628, 8.724, 26.98], [2.38, 6.134, 28.074], [4.213, 6.268, 24.784], [0.626, 4.842, 28.444], [0.629, 3.471, 26.976], [0.831, 2.515, 22.864], [7.624, 4.844, 28.45], [2.331, -0.094, 24.32], [0.604, 9.02, 24.93], [7.63, 2.036, 28.504], [9.257, -0.646, 19.665], [5.88, 2.357, 26.689], [0.675, 6.286, 24.712], [7.631, 7.286, 28.505], [4.129, 7.282, 28.503], [7.628, 3.474, 26.978], [7.523, 6.281, 24.326], [7.409, 8.768, 19.444], [5.973, 4.904, 24.414], [7.305, 1.012, 23.969], [2.38, 2.354, 26.683], [4.127, 2.033, 28.503], [5.794, -0.294, 24.338], [7.624, -0.405, 28.453], [9.367, -0.365, 26.493], [7.652, 7.406, 17.897], [2.402, 1.308, 22.765], [0.632, 2.033, 28.502], [2.375, -0.37, 26.492], [2.36, 5.116, 24.421], [4.172, 0.986, 24.696], [5.419, 8.229, 19.615], [4.079, 2.38, 23.161], [4.178, 3.731, 24.846], [2.579, 3.766, 22.961], [1.698, 6.821, 20.22], [0.63, 8.721, 26.976], [9.378, 7.609, 26.689], [5.875, -0.366, 26.493], [0.626, -0.408, 28.446], [4.129, 3.472, 26.976], [2.376, 4.88, 26.491], [7.65, 2.027, 21.191], [4.904, 0.347, 22.459], [5.88, 6.134, 28.078], [5.873, 4.883, 26.491], [7.947, 7.848, 22.996], [5.882, 8.57, 23.006], [9.404, 1.778, 23.235], [4.13, -0.409, 28.448], [0.682, 1.034, 24.53], [5.88, 7.607, 26.689], [2.528, 6.675, 23.038], [9.367, 4.884, 26.492], [9.363, 5.188, 24.346], [9.336, 0.066, 24.403], [9.379, 2.358, 26.689], [2.38, 0.885, 28.076], [0.698, 7.845, 23.324], [4.129, 4.84, 28.447], [3.866, 8.068, 17.554], [7.68, 3.78, 24.904], [0.536, 3.785, 24.598], [4.297, 7.388, 23.247], [0.237, 1.639, 20.962], [0.36, 5.569, 16.075], [1.027, 0.507, 18.542], [5.55, 0.406, 13.865], [3.3, 4.98, 15.843], [4.86, 9.757, 20.936], [0.581, 4.321, 21.537], [7.746, 7.826, 21.067], [9.715, 5.515, 14.838], [8.31, 6.347, 15.356], [7.652, 9.108, 24.811], [4.968, 3.753, 19.812], [7.759, 2.615, 22.763], [8.213, 9.652, 13.983], [4.391, 2.641, 21.029], [6.346, 8.938, 12.323], [6.706, 6.087, 17.153], [5.982, 3.296, 23.06], [5.56, 6.593, 15.734], [8.708, 4.128, 22.631], [9.337, 3.757, 14.389], [2.619, 6.117, 17.787], [5.386, 6.093, 22.688], [7.513, 4.594, 17.145], [9.024, 1.932, 18.414], [1.076, 4.258, 18.682], [10.406, 6.332, 13.312], [6.399, 4.397, 20.409], [6.012, 2.501, 18.606], [9.571, 5.9, 19.784], [2.389, 4.113, 17.245], [7.297, 1.607, 17.732], [6.484, -0.177, 20.428], [3.748, -0.008, 19.93], [1.567, 2.96, 16.327], [10.176, 0.867, 19.464], [7.199, 0.007, 12.989], [7.115, -0.132, 17.854], [3.676, 3.324, 18.146], [9.573, 6.635, 22.862], [3.901, 8.05, 21.434], [9.498, 9.22, 22.94], [2.735, 1.192, 13.464], [0.631, 5.349, 20.088], [3.717, 6.836, 16.25], [1.133, 10.097, 12.224], [3.832, 5.161, 20.164]]}, "run_times": ["melt and quench of 2 cells with the learned potential PET-MAD, 64 runs (192 atoms): 2,609 to 7,186 s each on 4 vCPUs (AMD EPYC, Intel Xeon).", "r²SCAN relaxation, 127 runs (192 atoms): 134 to 1,825 s each on 16 vCPUs (AMD EPYC, Intel Xeon).", "HSE06 single point, 4 runs (192 atoms): 673 to 874 s each on 16 vCPUs (AMD EPYC)."]}